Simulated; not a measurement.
{"formula": "Cs2PdC2", "space_group": "P-3m1", "property": "spin–orbit splittings at the band edges", "method": {"name": "r²SCAN with spin–orbit coupling", "program": "dft", "known_error": "In our tests on 11 semiconductors with no atom heavier than tellurium, r²SCAN's split-off energies were typically 5% under the measured ones (in Carrier and Wei, arXiv:cond-mat/0403409), while its gaps are usually too narrow, and its spin splittings have had only one test against measurement (Sakano et al., arXiv:1205.3005)."}, "notes": ["The bands, and so the gap, were made self-consistent with spin–orbit coupling, with no atom moved.", "The crystal has an inversion, which with time reversal keeps every level twofold, so no band's spins are split.", "The remaining notes are on the crystal's structure and ground state.", "In an intermetallic compound, boride, carbide or silicide of a transition metal, the gap in r²SCAN can be too wide as well as too narrow."], "values": {"r²SCAN_gap_without_the_coupling_eV": 1.89, "r²SCAN_gap_with_the_coupling_eV": 1.79, "valence_top_at": "L", "conduction_bottom_at": "A", "valence_spin_splitting_meV": 0, "valence_spin_splitting_coefficient_α_eV_Å": 0, "conduction_spin_splitting_meV": 0, "conduction_spin_splitting_coefficient_α_eV_Å": 0}, "structure": {"cell": {"a": 5.678, "c": 5.279}, "sites": [["Cs", "2d", "1/3", "2/3", 0.2758], ["Pd", "1a", 0, 0, 0], ["C", "2c", 0, 0, 0.3804]], "relaxed_in": "r²SCAN", "starting_structure": "a measured one from the Crystallography Open Database"}, "ground_state": {"method": "r²SCAN", "program": "dft", "energy_above_hull_meV_per_atom": 0, "magnetic_order": "none"}, "notes_on_the_results": {"notes": ["Without the coupling, neither edge is a threefold level that lies clear of the other bands, so no split-off energy is given."]}, "run_times": {"this_property": ["r²SCAN+SOC single point with band energies (5 atoms, 80 k-points, with a search for the band edges over many further k-points): 6 s on 16 vCPUs (AMD EPYC)."]}}